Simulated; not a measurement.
{"formula": "ZnSc4N2S", "space_group": "P-6m2", "property": "Bader charges", "method": {"name": "r²SCAN, with Bader's analysis of the density", "program": "our DFT code", "known_error": "In our tests on over 100 crystals, our DFT code's and VASP's mean charges of an element differed by 0.01 e in the median, and by about 0.3 e at most, in perchlorates, where our DFT code's match a calculation with all the electrons."}, "notes": ["Sites are numbered by element in the order of the structure's list, and are given only where an element's atoms differ by 0.05 e or more.", "A Bader charge is not an oxidation state: in a salt it's usually smaller, and in an alloy it also counts how the atoms share the space.", "Our own script averages the atoms' charges, and gives any maximum of the density on a bond between two like atoms of a non-metal or metalloid to those atoms.", "Electrons between the atoms, as in an electride, count as an atom's unless the density has a maximum there."], "values": {"mean_charges_e": {"Zn": -1.32, "Sc": 1.67, "N": -1.98, "S": -1.4}, "charges_of_unlike_sites_e": {"Sc1": 1.75, "Sc2": 1.6}, "mean_basin_volumes_Å3": {"Zn": 27.7, "Sc": 10.3, "N": 15.1, "S": 21.8}}, "structure": {"cell": {"a": 3.3, "c": 12.816}, "sites": [["Zn", "1a", 0, 0, 0], ["Sc", "2g", 0, 0, 0.3618], ["Sc", "2h", "1/3", "2/3", 0.1727], ["N", "2i", "2/3", "1/3", 0.2719], ["S", "1d", "1/3", "2/3", 0.5]], "relaxed_in": "r²SCAN", "starting_structure": "a calculated one from the Open Quantum Materials Database"}, "ground_state": {"method": "r²SCAN", "program": "our DFT code", "energy_above_hull_meV_per_atom": 107, "magnetic_order": "none"}, "run_times": {"this_property": ["Our DFT code, r²SCAN single point with Bader charges (8 atoms, 900 k-points): 33 s on 4 vCPUs (Intel Xeon)."]}}